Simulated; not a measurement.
{"formula": "HfGa2", "space_group": "I4_1/amd", "property": "shifts of the vibrations at Γ with pressure", "method": {"name": "harmonic modes at Γ, from force constants by perturbation theory in r²SCAN, in cells with 2% less and more volume, with the shape and atoms relaxed", "program": "The DFT code, with our own scripts for the modes and their slopes", "known_error": "In our only test on a metal, Sb, the slope was nearly twice the measured one, while in 14 insulators without moments, half of 62 measured slopes, all under 10 cm⁻¹ per GPa, were met within 0.4."}, "notes": ["A Grüneisen parameter is −d ln ν/d ln V, and a slope is that times the frequency over the bulk modulus, both at zero pressure and 0 K.", "In our tests, two codes' Grüneisen parameters differed by up to 0.15 for lines above 170 cm⁻¹, and mostly by up to 0.4 for those from 90 to 150, and none under 90 was compared. For a line near 90 cm⁻¹ that pressure softens fast, they were −5.9 and −4.4.", "In our tests on 20 non-magnetic metals in r²SCAN, 1.5 times the k-points along each axis changed the highest line's Grüneisen parameter by 3% or less in 18, and by 10 and 14% in the other two.", "The k-points can move a metal's low modes far: in our tests a denser mesh raised one by half in one metal, and made a large imaginary one real in another.", "The values leave out spin–orbit coupling."], "caution": "Some of these results are doubtful; see the notes after them.", "values": {"highest_mode_slope_cm-1_per_GPa": 3.0, "highest_mode_gruneisen_parameter": 1.58, "least_gruneisen_parameter_of_modes_from_50_cm-1": 1.5, "modes": [{"frequency_cm-1": 67, "symmetry": "Eg", "allowed_in": "Raman", "gruneisen_parameter": 1.6, "slope_cm-1_per_GPa": 0.9, "kinetic_energy_and_motion": "Ga 60%, Hf 40%"}, {"frequency_cm-1": 68, "symmetry": "Eu", "allowed_in": "infrared", "gruneisen_parameter": 1.9, "slope_cm-1_per_GPa": 1.1, "kinetic_energy_and_motion": "Hf 64%, Ga 36%"}, {"frequency_cm-1": 95, "symmetry": "B1g", "allowed_in": "Raman", "gruneisen_parameter": 2.3, "slope_cm-1_per_GPa": 1.9, "kinetic_energy_and_motion": "Hf 69%, Ga 31%"}, {"frequency_cm-1": 101, "symmetry": "B2u", "allowed_in": "neither Raman nor infrared", "gruneisen_parameter": 1.9, "slope_cm-1_per_GPa": 1.7, "kinetic_energy_and_motion": "Ga 55%, Hf 45%"}, {"frequency_cm-1": 107, "symmetry": "Eu", "allowed_in": "infrared", "gruneisen_parameter": 1.5, "slope_cm-1_per_GPa": 1.4, "kinetic_energy_and_motion": "Ga 88%"}, {"frequency_cm-1": 110, "symmetry": "Eg", "allowed_in": "Raman", "gruneisen_parameter": 1.7, "slope_cm-1_per_GPa": 1.6, "kinetic_energy_and_motion": "Ga 54%, Hf 46%"}, {"frequency_cm-1": 117, "symmetry": "Eg", "allowed_in": "Raman", "gruneisen_parameter": 1.7, "slope_cm-1_per_GPa": 1.8, "kinetic_energy_and_motion": "Hf 60%, Ga 40%"}, {"frequency_cm-1": 127, "symmetry": "A2u", "allowed_in": "infrared", "gruneisen_parameter": 1.9, "slope_cm-1_per_GPa": 2.1, "kinetic_energy_and_motion": "Ga 78%, Hf 22%"}, {"frequency_cm-1": 135, "symmetry": "A1g", "allowed_in": "Raman", "gruneisen_parameter": 1.6, "slope_cm-1_per_GPa": 1.9, "kinetic_energy_and_motion": "Hf 59%, Ga 41%"}, {"frequency_cm-1": 141, "symmetry": "B2u", "allowed_in": "neither Raman nor infrared", "gruneisen_parameter": 1.6, "slope_cm-1_per_GPa": 2.0, "kinetic_energy_and_motion": "Hf 52%, Ga 48%"}, {"frequency_cm-1": 145, "symmetry": "B1g", "allowed_in": "Raman", "gruneisen_parameter": 1.5, "slope_cm-1_per_GPa": 1.9, "kinetic_energy_and_motion": "Ga 100%"}, {"frequency_cm-1": 167, "symmetry": "Eu", "allowed_in": "infrared", "gruneisen_parameter": 1.8, "slope_cm-1_per_GPa": 2.6, "kinetic_energy_and_motion": "Ga 78%, Hf 22%"}, {"frequency_cm-1": 168, "symmetry": "A1g", "allowed_in": "Raman", "gruneisen_parameter": 1.8, "slope_cm-1_per_GPa": 2.7, "kinetic_energy_and_motion": "Ga 62%, Hf 38%"}, {"frequency_cm-1": 171, "symmetry": "A1g", "allowed_in": "Raman", "gruneisen_parameter": 1.56, "slope_cm-1_per_GPa": 2.3, "kinetic_energy_and_motion": "Ga 97%"}, {"frequency_cm-1": 172, "symmetry": "B2u", "allowed_in": "neither Raman nor infrared", "gruneisen_parameter": 1.58, "slope_cm-1_per_GPa": 2.3, "kinetic_energy_and_motion": "Ga 97%"}, {"frequency_cm-1": 178, "symmetry": "Eg", "allowed_in": "Raman", "gruneisen_parameter": 1.73, "slope_cm-1_per_GPa": 2.7, "kinetic_energy_and_motion": "Ga 90%"}, {"frequency_cm-1": 196, "symmetry": "Eu", "allowed_in": "infrared", "gruneisen_parameter": 1.66, "slope_cm-1_per_GPa": 2.8, "kinetic_energy_and_motion": "Ga 80%, Hf 20%"}, {"frequency_cm-1": 197, "symmetry": "Eg", "allowed_in": "Raman", "gruneisen_parameter": 1.65, "slope_cm-1_per_GPa": 2.8, "kinetic_energy_and_motion": "Ga 78%, Hf 22%"}, {"frequency_cm-1": 202, "symmetry": "A2u", "allowed_in": "infrared", "gruneisen_parameter": 1.64, "slope_cm-1_per_GPa": 2.9, "kinetic_energy_and_motion": "Ga 78%, Hf 22%"}, {"frequency_cm-1": 211, "symmetry": "B1g", "allowed_in": "Raman", "gruneisen_parameter": 1.77, "slope_cm-1_per_GPa": 3.2, "kinetic_energy_and_motion": "Ga 69%, Hf 31%"}, {"frequency_cm-1": 222, "symmetry": "Eg", "allowed_in": "Raman", "gruneisen_parameter": 1.53, "slope_cm-1_per_GPa": 2.9, "kinetic_energy_and_motion": "Ga 78%, Hf 22%"}, {"frequency_cm-1": 223, "symmetry": "Eu", "allowed_in": "infrared", "gruneisen_parameter": 1.58, "slope_cm-1_per_GPa": 3.0, "kinetic_energy_and_motion": "Ga 74%, Hf 26%"}], "bulk_modulus_GPa": 115, "percent_change_of_axes_for_1_percent_of_volume": {"a": 0.31, "c": 0.37}}, "structure": {"origin_choice": 2, "cell": {"a": 4.032, "c": 25.369}, "sites": [["Hf", "8e", 0, 0.25, 0.2997], ["Ga", "8e", 0, 0.25, 0.1242], ["Ga", "8e", 0, 0.25, 0.7865]], "relaxed_in": "r²SCAN", "starting_structure": "a measured one from the Crystallography Open Database"}, "ground_state": {"method": "r²SCAN", "program": "dft", "energy_above_hull_meV_per_atom": 0, "magnetic_order": "none"}, "notes_on_the_results": {"notes": ["If it's really a metal, free electrons largely hide the infrared lines.", "A separate calculation of its harmonic spectrum, by frozen waves, found no imaginary mode at its own wavevectors."]}, "run_times": {"this_property": ["r²SCAN relaxation in a fixed cell, 5 runs (12 atoms, 576 k-points): from 10 s (1 step) to 17 s (3 steps) on 16 vCPUs (AMD EPYC), summing to 63 s.", "r²SCAN DFPT Γ-point phonons with their ground state, 3 runs (12 atoms, 576 k-points): 43 to 49 min each on 16 vCPUs (AMD EPYC), summing to 2.4 h.", "Together these used 38 vCPU-hours."]}}